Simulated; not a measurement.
{"formula": "Hf3GeC", "space_group": "Cmcm", "property": "electric field gradients and quadrupole couplings", "method": {"name": "r²SCAN", "program": "dft", "known_error": "In our tests on 74 crystals, 83 quadrupole couplings of various elements lay typically 10% from the measured ones, and within 25% four times in five, though small ones can be far off."}, "notes": ["The gradients are for atoms at rest. Vzz is the tensor's principal value of largest size. A coupling is the size of eQVzz/h, for the isotope's tabulated quadrupole moment Q (Stone, IAEA, INDC(NDS)-0833, 2021). A site's number counts its element's sites in the structure's order.", "Spin–orbit coupling is left out, which can move the gradients at and beside Hf. In our tests it moved some heavy elements' by next to nothing, and Bi's in Bi₂Se₃ by over half."], "caution": "Some of these results are doubtful; see the notes after them.", "values": {"sites": {"Hf1": {"Vzz_1e21_V_per_m2": 34.2, "asymmetry": 0.97, "isotope": "177Hf", "quadrupole_coupling_size_MHz": 2783, "highest_NQR_line_MHz": 536}, "Hf2": {"Vzz_1e21_V_per_m2": 12.5, "asymmetry": 0.21, "isotope": "177Hf", "quadrupole_coupling_size_MHz": 1018, "highest_NQR_line_MHz": 217}, "Ge": {"Vzz_1e21_V_per_m2": -1.7, "asymmetry": 0.2, "Vzz_axis": "along c", "isotope": "73Ge", "quadrupole_coupling_size_MHz": 8.06, "highest_NQR_line_MHz": 1.34}, "C": {"Vzz_1e21_V_per_m2": -0.48, "asymmetry": 0.48}}}, "structure": {"cell": {"a": 3.455, "b": 11.098, "c": 8.708}, "sites": [["Hf", "4c", 0, 0.0552, 0.25], ["Hf", "8f", 0, 0.3699, 0.0509], ["Ge", "4c", 0, 0.7484, 0.25], ["C", "4a", 0, 0, 0]], "relaxed_in": "r²SCAN", "starting_structure": "a calculated one from the Alexandria database"}, "ground_state": {"method": "r²SCAN", "program": "dft", "energy_above_hull_meV_per_atom": 6, "magnetic_order": "none"}, "notes_on_the_results": {"notes": ["By Löwdin's projections, Ge's p orbital along the axis of Vzz holds 1.13 electrons, and the two across it 1.05 each on average. These counts move charge from anions to cations, so they compare only between sites with like neighbours, and to about 0.03 electron. In our tests an imbalance of under 0.2 electron followed the gradient poorly.", "At Hf1, Hf2 and C, a coarser mesh of k-points may change the gradient by up to a quarter, or by 0.04 × 10²¹ V/m² where it is small.", "Where the asymmetry is near 1, Vzz's sign and axis say little."]}, "run_times": {"this_property": ["r²SCAN single point with electric field gradients, 2 runs (10 atoms): 19 s (1,080 k-points) and 35 s (2,304 k-points) on 16 vCPUs (AMD EPYC).", "r²SCAN single point (10 atoms, 576 k-points): 41 s on 4 vCPUs (AMD EPYC).", "Together these used 17 vCPU-minutes."]}}